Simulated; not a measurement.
{"formula": "CsNiIrF6", "space_group": "Imma", "property": "Bader charges", "method": {"name": "r²SCAN+U (U = 2.4 eV on Ni), with Bader's analysis of the density", "program": "our DFT code", "known_error": "In our tests on over 100 crystals, our DFT code's and VASP's mean charges of an element differed by 0.01 e in the median, and by about 0.3 e at most, in perchlorates, where our DFT code's match a calculation with all the electrons."}, "notes": ["Sites are numbered by element in the order of the structure's list, and are given only where an element's atoms differ by 0.05 e or more.", "A Bader charge is not an oxidation state: in a salt it's usually smaller, and in an alloy it also counts how the atoms share the space.", "Our own script averages the atoms' charges, and gives any maximum of the density on a bond between two like atoms of a non-metal or metalloid to those atoms.", "The values leave out spin–orbit coupling.", "The remaining notes are on the crystal's structure and ground state.", "In our tests on five chlorides and bromides, the gap in r²SCAN with a U was up to 1.5 eV too narrow. We have tested no fluoride, whose gap may be several eV too narrow.", "With spin–orbit coupling a gap in r²SCAN+U is usually too narrow, so it needn't be nearer the real one than the gap without.", "r²SCAN+U can choose the wrong magnetic order, or give one to a crystal that really has none."], "values": {"mean_charges_e": {"Cs": 0.95, "Ni": 1.51, "Ir": 1.74, "F": -0.7}, "charges_of_unlike_sites_e": {"F1": -0.78, "F2": -0.63, "F3": -0.7}, "mean_basin_volumes_Å3": {"Cs": 36.7, "Ni": 8.7, "Ir": 14.2, "F": 13.5}}, "structure": {"cell": {"a": 7.422, "b": 7.249, "c": 10.466}, "sites": [["Cs", "4e", 0, 0.25, 0.6069], ["Ni", "4c", 0.25, 0.25, 0.25], ["Ir", "4a", 0, 0, 0], ["F", "4e", 0, 0.25, 0.3119], ["F", "4e", 0, 0.25, 0.9152], ["F", "16j", 0.2035, 0.049, 0.1213]], "relaxed_in": "r²SCAN+U (U = 2.4 eV on Ni)", "starting_structure": "a guess, made by putting other elements into a known structure and scaling its cell"}, "ground_state": {"method": "r²SCAN+U", "program": "our DFT code", "energy_above_hull_meV_per_atom": 27, "magnetic_order": "antiferromagnetic"}, "run_times": {"this_property": ["Our DFT code, r²SCAN+U single point with Bader charges (18 atoms, 5×5×5 k-mesh, spin-polarised): 32 s on 16 vCPUs (Intel Xeon)."]}}